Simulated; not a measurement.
{"formula": "Sr2TlN", "space_group": "Cmcm", "property": "orbital make-up of the electronic states", "method": {"name": "r²SCAN+rVV10, with Löwdin's projections of the states", "program": "our DFT code", "known_error": "In our tests on 61 crystals, our DFT code and VASP agreed within 0.05 eV on a centre and 1 point on a share nine times in ten, but another choice of orbitals often changes a share by 10 to 60% of itself, and typically moves a centre by 0.1 eV, or by 0.3 for an early metal's d and 0.7 for a metal's p."}, "notes": ["Our DFT code projects the states on free atoms' orbitals, made orthogonal by Löwdin's method, and our own script averages over energy, so counts and shares are approximate.", "A shell's centre is the mean energy of the middle 80% of its filled states, over all its element's atoms, and its marks are the means around their 10% and 90% points. Its count includes its share of the bonds, so a formally empty shell has one too.", "What a shell has below the lowest energy that is counted, as in the 2s bands of N, O and F, is left out, so its count can be short.", "Energies are from the Fermi level, and states are counted down to −12 eV, or −17 for Tl 6s. A shell may have gaps between its marks, so its centre is a mean and needn't be a level. Weight in a distant band can pull a mark far out, and the centre too.", "Densities of states are of both spins, and are converged to about 5%, except beside narrow peaks and in dips. Those at the Fermi level are averaged over about 0.1 eV, so beside a steep edge they take in its tail.", "The rest of the states lies in shells that aren't named, such as most elements' outer s, or in no orbital, as between the atoms. Most metals' empty p shells aren't projected on, so their neighbours' counts and shares take in part of that weight.", "The empty d shell of Sr is projected on for the shares, and not for the counts.", "The d shell of Sr is wide enough to take in part of the neighbours' states, so its weight at the Fermi level can be too high.", "These states are calculated without spin–orbit coupling, which would split Tl 6p."], "values": {"filled_shells": {"Tl 6s": {"electrons_per_atom": 1.6, "centre_eV": -6.19, "lower_mark_eV": -7.9, "upper_mark_eV": -3.9}, "Tl 6p": {"electrons_per_atom": 2.2, "centre_eV": -1.37, "lower_mark_eV": -6.0, "upper_mark_eV": -0.2}, "N 2p": {"electrons_per_atom": 4.8, "centre_eV": -0.98, "lower_mark_eV": -1.8, "upper_mark_eV": -0.5}}, "states_at_the_fermi_level_per_eV_per_atom": 0.4, "mean_states_per_eV_per_atom_in_ranges_from_the_fermi_level": {"−1.5 to 0 eV": 1.06, "−0.3 to 0 eV": 0.49, "0 to 0.3 eV": 0.24, "0 to 1.5 eV": 0.2}, "shares_at_the_fermi_level_percent": {"Tl 6p": 55, "Sr 4d": 25, "N 2p": 14, "Tl 6s": 2, "the rest": 5}, "states_at_the_fermi_level_per_eV_per_atom_of_its_element": {"Sr 4d": 0.2, "Tl 6s": 0.025, "Tl 6p": 0.87, "N 2p": 0.22}}, "structure": {"cell": {"a": 3.689, "b": 20.952, "c": 5.314}, "sites": [["Sr", "4c", 0, 0.1155, 0.25], ["Sr", "4c", 0, 0.283, 0.25], ["Tl", "4c", 0, 0.4604, 0.25], ["N", "4c", 0, 0.6977, 0.25]], "relaxed_in": "r²SCAN+rVV10", "starting_structure": "a calculated one from the Alexandria database"}, "ground_state": {"method": "r²SCAN+rVV10", "program": "our DFT code", "energy_above_hull_meV_per_atom": 0, "magnetic_order": "none"}, "notes_on_the_results": {"notes": ["Within 1.5 eV of the Fermi level the density of states, per eV and atom and averaged over about 0.1 eV, is highest (2.19) at −0.75 eV. It stays above half of that from −0.97 to −0.48 eV. Within 1.5 eV of the Fermi level it is lowest (0.15) at +1.40 eV.", "The remaining notes are on the crystal's structure and ground state.", "Spin–orbit coupling takes the ground state's density of states at the Fermi level from 0.40 to 0.29 per eV per atom."]}, "run_times": {"this_property": ["Our DFT code, r²SCAN+rVV10 single point with density of states, 2 runs (8 atoms, 700 k-points, 4,212-point k-mesh for the density of states): 71 to 91 s each on 16 vCPUs (Intel Xeon).", "Of these, the runs added for the analysis of the shells (methods run: r²SCAN+rVV10) used 24 vCPU-minutes.", "Of these, the runs added for the analysis of the Fermi level (methods run: r²SCAN+rVV10) used 19 vCPU-minutes.", "A calculation may also rest on runs that weren't added for it."]}}